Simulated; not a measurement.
{"formula": "Na3LaSm2Se6", "space_group": "C2/m", "property": "refractive index and optical absorption", "method": {"name": "r²SCAN+rVV10 by independent particles, moved to HSE06's gap, without excitons, local fields, phonons or spin–orbit coupling", "program": "our DFT code", "known_error": "We have no test with 4f electrons held in the core, and in our tests on 54 other crystals with direct gaps over 1.2 eV, it missed the refractive index measured below the gap by 3% on average."}, "notes": ["The 4f electrons of Sm are held in the core, so every transition from or to them is missing, and the real crystal can absorb light below these onsets. r²SCAN+rVV10 misplaces the f levels of La, so the transitions from or to them are unreliable.", "The onsets share the error of HSE06's gap. In our tests on six semiconductors with 4f electrons in the core, HSE06's gap was narrower than the measured one, mostly an edge of absorption, by 0.35 eV on average and by up to 0.6.", "Coordinates of k are in the reciprocal axes of the conventional cell.", "The remaining notes are on the crystal's structure and ground state.", "Sm is calculated as trivalent, with its 4f electrons held in the core, so their moment and levels are left out. Its PAW file is pslibrary's, regenerated with an added f projector that was set by agreement with VASP.", "Sm's empty 4f level may really lie below the conduction band, and narrow the gap.", "The gap in r²SCAN+rVV10 is usually too narrow, unless a real 4f level lies inside it."], "structure": {"cell": {"a": 7.349, "b": 12.733, "c": 7.287, "beta": 109.66}, "sites": [["Na", "2a", 0, 0, 0], ["Na", "4g", 0, 0.3341, 0], ["La", "2d", 0, 0.5, 0.5], ["Sm", "4h", 0, 0.1668, 0.5], ["Se", "4i", 0.2392, 0, 0.7396], ["Se", "8j", 0.25, 0.3297, 0.7387]], "relaxed_in": "r²SCAN+rVV10", "starting_structure": "a calculated one from the Alexandria database"}, "values": {"refractive_index_at_long_wavelengths": 2.38, "electronic_permittivity": 5.64, "refractive_index_at_589_nm": 2.54, "refractive_index_at_589_nm_by_polarisation": {"perpendicular to the ab plane": 2.43, "along b": 2.6, "along a": 2.6}, "birefringence_at_long_wavelengths": 0.132, "birefringence_at_589_nm": 0.175, "abbe_number": 10, "onset_of_direct_absorption_at_1_per_μm_eV": 3.36, "onset_above_band_gap_eV": 0.7, "onset_of_direct_absorption_at_10_per_μm_eV": 3.42, "direct_absorption_at_589_nm_per_μm": 0, "efficiency_of_an_ideal_solar_cell_0.5_μm_thick_by_direct_absorption_percent": 1.7}, "ground_state": {"method": "r²SCAN+rVV10", "program": "our DFT code", "energy_above_hull_meV_per_atom": 2, "magnetic_order_without_4f_moments": "none"}, "notes_on_the_results": {"notes": ["Every transition is moved up by 0.46 eV, which makes the least direct gap 3.01 eV, as in HSE06. The band gap in HSE06 is 2.66 eV, and without phonons nothing is absorbed between the two.", "The transition across r²SCAN+rVV10's least direct gap, at the zone-boundary point k = (0.5, 0.5, −0.5), is weak: its Kane energy 2|p|²/m is 0.02 eV, as a mean over polarisations. The first transition at that point whose mean Kane energy is 1 eV or more lies 0.39 eV higher.", "Direct absorption that is under 1 per μm, but can still matter in a thick piece, begins at the least direct gap of 3.01 eV.", "The polarisations' onsets lie close together: their spread, from where one reaches 1 per μm to where all do, is 0.01 eV.", "Up to 10 eV, the mean ε₂, smoothed by 0.1 eV, has peaks of 9.5 at 3.9 eV and 10 at 6.5 eV.", "Sunlight (AM1.5G) offers 4.4 mA/cm² above the band gap of 2.66 eV, of which a film 500 nm thick on a mirror, with no reflection at its front, absorbs 0.8 by direct transitions. With only the radiative loss of a perfect absorber with that gap, a film's efficiency would be 1.7%. With so indirect a gap a real film also absorbs with a phonon's help, as silicon does, and could be far more efficient."]}, "run_times": {"this_property": ["Our DFT code, HSE06 single point with band energies (12 atoms, 36 k-points, bands at 5 k-points): 4.3 min on 16 vCPUs (Intel Xeon).", "Our DFT code, r²SCAN+rVV10 single point with independent-particle optics (12 atoms, 60 k-points, 30-point k-mesh for the optics, 158 bands, k·p interpolation between the k-points): 2.5 min on 4 vCPUs (Intel Xeon).", "Our DFT code, r²SCAN+rVV10 single point with independent-particle optics (12 atoms, 60 k-points, 1 k-point for the optics, 48 empty bands): 75 s on 4 vCPUs (Intel Xeon).", "Together these used 83 vCPU-minutes."]}}